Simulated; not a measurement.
{"formula": "Cs2PaI6", "space_group": "Fm-3m", "property": "band gap", "method": {"name": "HSE06, without phonons or spin–orbit coupling", "program": "dft", "known_error": "We have no test on such magnets, and in our tests on four magnetic dioxides of actinides HSE06 missed the measured gap by 0.3 eV on average."}, "notes": ["Whether the gap is direct is judged in the zone of the magnetic cell, which is twice as large as the crystal's primitive cell and folds its bands.", "Spin–orbit coupling, which is left out, splits a partly filled f shell, and may change this gap markedly.", "The remaining notes are on the crystal's structure and ground state.", "Few compounds of Pa have been made, so a missing competing phase is likelier than usual.", "A partly filled 5f shell has several states in r²SCAN, and a calculation can end in one that is up to 0.1 eV per atom above the lowest, with another gap and another ranking of the magnetic orders.", "r²SCAN puts the filled 5f levels of protactinium too high and the empty ones too low, so the real gap may be much wider than r²SCAN's, as it was by 1.5 to 2 eV in our tests of three dioxides.", "r²SCAN+rVV10 can choose the wrong magnetic order, or give one to a crystal that really has none."], "caution": "The crystal's structure or ground state is in some doubt; see the notes after the results.", "values": {"band_gap_eV": 3.16, "gap_type": "direct", "least_direct_gap_eV": 3.16, "band_gap_with_spin_orbit_eV": null}, "structure": {"cell": {"a": 11.873}, "sites": [["Cs", "8c", 0.25, 0.25, 0.25], ["Pa", "4a", 0, 0, 0], ["I", "24e", 0.2544, 0, 0]], "relaxed_in": "r²SCAN+rVV10", "starting_structure": "a calculated one from the Open Quantum Materials Database"}, "ground_state": {"method": "r²SCAN+rVV10", "program": "dft", "energy_above_hull_meV_per_atom": 0, "band_gap_eV": 1.14, "band_gap_with_spin_orbit_eV": 0.93, "magnetic_order": "antiferromagnetic"}, "notes_on_the_results": {"notes": ["The moments change markedly in HSE06: one on Pa is 0.99 μB and has turned over, against 1.03 μB in r²SCAN+rVV10.", "HSE06 with spin–orbit coupling isn't set up here for magnets. The change that the coupling makes in r²SCAN+rVV10 would leave a gap of 2.95 eV, but what it does to this partly filled shell there needn't hold in HSE06.", "The remaining notes are on the crystal's structure and ground state.", "The ground state's moments on protactinium are the spins alone, without the orbital moments that spin–orbit coupling brings. The real moments on protactinium, and their order, may be quite different, or they may vanish.", "The spins lie 8.4 Å or more apart and hardly couple, so they would be paramagnetic at all but the lowest temperatures.", "The ground state's band edges weren't searched for again with spin–orbit coupling, so its gap with that may be too wide."]}, "run_times": {"this_property": ["HSE06 single point with band energies, 2 runs (18 atoms, 8 k-points, bands at 3 k-points, spin-polarised): 4.7 to 5.0 min each on 32 vCPUs (Intel Xeon).", "PBEsol+U single point, 2 runs (18 atoms, 4 k-points, spin-polarised): 24 to 36 s each on 4 vCPUs (Intel Xeon).", "PBEsol+U search for the lowest filling of the orbitals (18 atoms, 4 k-points, spin-polarised, light settings): 23 s on 4 vCPUs (Intel Xeon).", "Together these used 5.3 vCPU-hours."]}}